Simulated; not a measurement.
{"formula": "MgAu2(SO4)4", "space_group": "Fdd2", "property": "electronic permittivity and Born charges", "method": {"name": "HSE06 perturbation theory, with the ions held, on the structure from r²SCAN", "program": "dft", "known_error": "In our tests of HSE06 on 19 crystals without moments, the electronic permittivity was typically 2% from the measured one, and at worst 35% too low."}, "notes": ["The indices and the reflectance, at normal incidence, hold well below the gap and above the vibrations, and the polarisability is by Clausius and Mossotti's relation. A single permittivity is a mean over directions, and the single index and the reflectance follow from the mean electronic permittivity. The principal indices are listed lowest first, and the birefringence is their spread.", "Tensors have x along a and y in the plane of a and b, and a Born tensor is that of the atom at its site's listed position, with a row for each direction of the field. An element's sites are numbered in the structure's order.", "The structure's stability wasn't tested in HSE06.", "The values leave out spin–orbit coupling.", "The remaining notes are on the crystal's structure and ground state.", "In our tests on compounds of Rh, Ir, Pd, Pt or Au with oxygen or a halogen, the gap in r²SCAN was typically 30 to 50% narrower than HSE06's, which may itself be too wide."], "values": {"electronic_permittivity": 2.99, "refractive_index": 1.73, "principal_refractive_indices": [1.516, 1.806, 1.847], "birefringence": 0.331, "reflectance_below_the_gap": 0.071, "electronic_polarisability_Å3_per_formula_unit": 30.0, "electronic_permittivity_tensor": [[3.41, 0, 0], [0, 2.3, 0], [0, 0, 3.26]], "born_charges_e": [{"site": "Mg", "mean": 2.95, "tensor": [[3.04, -0.03, 0], [-0.1, 2.69, 0], [0, 0, 3.12]]}, {"site": "Au", "mean": 2.29, "tensor": [[3.12, -0.39, 0.64], [-0.22, 1.12, 0.46], [0.66, 0.74, 2.64]]}, {"site": "S1", "mean": 3.77, "tensor": [[4.54, -1.8, 0.21], [0.39, 2.56, 0.34], [0.25, -1.43, 4.23]]}, {"site": "S2", "mean": 3.6, "tensor": [[4.39, 2.01, -0.25], [-0.47, 2.51, 0.28], [-0.11, -1.8, 3.91]]}, {"site": "O1", "mean": -1.31, "tensor": [[-2.77, -0.92, -0.3], [-0.04, -0.64, -0.09], [0.3, 0.23, -0.53]]}, {"site": "O2", "mean": -1.4, "tensor": [[-2.98, 0.88, -0.3], [0.03, -0.62, 0.04], [0.18, -0.2, -0.6]]}, {"site": "O3", "mean": -1.48, "tensor": [[-1.04, 0.29, 0], [-0.13, -1.26, -0.73], [-0.18, -0.51, -2.14]]}, {"site": "O4", "mean": -1.54, "tensor": [[-1.96, -0.42, 0.43], [-0.66, -1.28, 0.26], [0.55, 0.74, -1.37]]}, {"site": "O5", "mean": -1.41, "tensor": [[-0.81, 0.41, -0.84], [-0.06, -0.71, -0.02], [-0.42, 0.75, -2.72]]}, {"site": "O6", "mean": -1.19, "tensor": [[-0.98, -0.35, 0.07], [0.14, -1.14, -0.42], [0.12, -0.05, -1.44]]}, {"site": "O7", "mean": -1.29, "tensor": [[-0.81, 0.42, -0.93], [-0.06, -0.59, -0.03], [-0.41, 0.72, -2.48]]}, {"site": "O8", "mean": -1.53, "tensor": [[-2.22, 0.58, -0.02], [0.79, -1.29, 0.03], [-0.22, 0.41, -1.07]]}]}, "structure": {"cell": {"a": 14.515, "b": 16.761, "c": 10.364}, "sites": [["Mg", "8a", 0, 0, 0.0002], ["Au", "16b", 0.0946, 0.1222, 0.5499], ["S", "16b", 0.0565, 0.1272, 0.2594], ["S", "16b", 0.1122, 0.3798, 0.0949], ["O", "16b", 0.0283, 0.3257, 0.0711], ["O", "16b", 0.0298, 0.3228, 0.7782], ["O", "16b", 0.0492, 0.074, 0.1505], ["O", "16b", 0.0626, 0.0756, 0.8713], ["O", "16b", 0.0665, 0.0732, 0.3767], ["O", "16b", 0.0939, 0.4414, 0.1867], ["O", "16b", 0.1215, 0.1741, 0.7176], ["O", "16b", 0.1191, 0.434, 0.5034]], "relaxed_in": "r²SCAN", "starting_structure": "a calculated one from the Materials Project"}, "ground_state": {"method": "r²SCAN", "program": "dft", "energy_above_hull_meV_per_atom": 0, "magnetic_order": "none"}, "run_times": {"this_property": ["HSE06 single point (46 atoms, 2×2×2 k-mesh): 27 s on 16 vCPUs (AMD EPYC).", "HSE06 DFPT permittivity and Born charges with their ground state (46 atoms, 2×2×2 k-mesh, further k-points of its own for the field's response): 59 s on 32 vCPUs (AMD EPYC).", "Together these used 39 vCPU-minutes."]}}